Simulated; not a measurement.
{"formula": "SnF4", "space_group": "P2_1/c", "property": "refractive index and optical absorption", "method": {"name": "r²SCAN+rVV10 by independent particles, moved to HSE06's gap, without excitons, local fields, phonons or spin–orbit coupling", "program": "dft", "known_error": "In our tests on 54 crystals with direct gaps over 1.2 eV, it missed the refractive index measured below the gap by 3% on average, while Abbe numbers were about a quarter too high, and absorption near the edge was often only half the measured."}, "notes": ["Local fields would lower the index and the absorption most for light polarised perpendicular to its layers. In our tests on four layered semiconductors, that index less the one within the layers was 0.2 to 0.6 too high, so a large birefringence may be half the real one, and a small one many times too small or of the wrong sign.", "The onsets rest on HSE06's gap, which is too narrow in such halides, and leave out excitons, which lower a real edge and so take back part of that error. In our tests on five, that gap lay from 1.5 eV under the measured edge of absorption to 0.3 above it.", "The remaining notes are on the crystal's structure and ground state.", "The gap of a halide in r²SCAN+rVV10 is typically 25 to 35% too narrow, by our tests."], "caution": "The crystal's structure or ground state is in some doubt; see the notes after the results.", "structure": {"cell": {"a": 5.221, "b": 5.136, "c": 5.758, "beta": 119.83}, "sites": [["Sn", "2a", 0, 0, 0], ["F", "4e", 0.1174, 0.1872, 0.3524], ["F", "4e", 0.3761, 0.6512, 0.6401]], "relaxed_in": "r²SCAN+rVV10", "starting_structure": "a calculated one from the Open Quantum Materials Database"}, "values": {"refractive_index_at_long_wavelengths": 1.5, "electronic_permittivity": 2.25, "refractive_index_at_589_nm": 1.51, "refractive_index_at_589_nm_by_polarisation": {"at 9° from c": 1.49, "along b": 1.5, "nearly perpendicular to the bc plane": 1.54}, "birefringence_at_long_wavelengths": 0.046, "birefringence_at_589_nm": 0.049, "abbe_number": 68, "onset_of_direct_absorption_at_1_per_μm_eV": 6.1, "onset_above_band_gap_eV": 0.2, "onset_of_direct_absorption_at_10_per_μm_eV": 7.39, "direct_absorption_at_589_nm_per_μm": 0, "efficiency_of_an_ideal_solar_cell_0.5_μm_thick_by_direct_absorption_percent": 0.0}, "ground_state": {"method": "r²SCAN+rVV10", "program": "dft", "energy_above_hull_meV_per_atom": 30, "magnetic_order": "none"}, "notes_on_the_results": {"notes": ["Every transition is moved up by 1.49 eV, which makes the least direct gap 5.98 eV, as in HSE06. The band gap in HSE06 is 5.90 eV, and without phonons nothing is absorbed between the two.", "The transition across r²SCAN+rVV10's least direct gap, at Γ, is forbidden or nearly so: its Kane energy 2|p|²/m is under 0.01 eV. The first transition at that point whose mean Kane energy is 1 eV or more lies 0.10 eV higher.", "Some polarisation reaches 1 per μm at 6.08 eV, and at 6.62 eV all of them do, a spread of 0.54 eV. The first polarisation lies along b and the last perpendicular to the bc plane, 90° apart.", "Up to 13 eV, the mean ε₂, smoothed by 0.1 eV, has peaks of 1.5 at 10.0 eV and 1.8 at 12.7 eV.", "The remaining notes are on the crystal's structure and ground state.", "Started from a learned potential's guess instead, DFT relaxes the crystal into another form, with space group I4/mmm and 12.66 Å³ per atom, which is 30 meV per atom lower.", "The crystal lies 30 meV per atom above another structure of this formula, a measured one (COD 1528582) in space group I4/mmm."]}, "run_times": {"this_property": ["HSE06 single point with band energies (10 atoms, 36 k-points, bands at 4 k-points): 10 s on 16 vCPUs (Intel Xeon).", "r²SCAN+rVV10 single point with independent-particle optics (10 atoms, 120 k-points, 60-point k-mesh for the optics, 72 bands, k·p interpolation between the k-points): 40 s on 4 vCPUs (Intel Xeon).", "r²SCAN+rVV10 single point with independent-particle optics (10 atoms, 120 k-points, 1 k-point for the optics, 18 empty bands): 23 s on 4 vCPUs (Intel Xeon).", "Together these used 6.9 vCPU-minutes."]}}